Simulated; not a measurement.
{"formula": "RbAgZn2Cl6", "space_group": "C2/c", "property": "relaxed structure and formation energy", "method": {"name": "r²SCAN+rVV10", "program": "dft"}, "notes": ["A learned potential took the relaxation's first steps, and DFT finished it. No distortion of lower symmetry was looked for, except any that an order of spins or orbitals brings, so the crystal may be unstable against one.", "The hull is built from a list of measured and predicted phases of these elements, in the same method. Most of those were relaxed by a learned potential and then loosely by DFT, which in a few left the potential's cell as it was.", "In our tests the cohesive energies of 22 transition metals missed by 0.4 eV per atom on average, and a compound carries its elements' errors in proportion.", "A label such as Cl1 counts that element's sites, in the structure's order.", "The formation energy is relative to bcc Rb, fcc Ag, hcp Zn and Cl₂ molecules.", "Our list of phases has no other structure of this formula, so none was compared.", "r²SCAN+rVV10 puts Cu's and Ag's filled d levels too high, so such a compound's gap is typically 1 to 2 eV too narrow, and can close."], "structure": {"cell": {"a": 12.86, "b": 14.241, "c": 6.151, "beta": 97.16}, "sites": [["Rb", "4e", 0, 0.1073, 0.25], ["Ag", "4e", 0, 0.6904, 0.25], ["Zn", "8f", 0.1982, 0.4213, 0.237], ["Cl", "8f", 0.118, 0.2917, 0.0938], ["Cl", "8f", 0.1296, 0.0921, 0.7433], ["Cl", "8f", 0.1412, 0.4381, 0.5786]], "relaxed_in": "r²SCAN+rVV10", "before_relaxation": {"source": "a calculated one from the Alexandria database", "space_group": "C2/c", "cell": {"a": 13.415, "b": 14.825, "c": 6.41, "beta": 99.11}, "sites": [["Rb", "4e", 0, 0.1146, 0.25], ["Ag", "4e", 0, 0.6631, 0.25], ["Zn", "8f", 0.2022, 0.4239, 0.2262], ["Cl", "8f", 0.1176, 0.3005, 0.0767], ["Cl", "8f", 0.1304, 0.0854, 0.7357], ["Cl", "8f", 0.1429, 0.4432, 0.5511]]}}, "values": {"formation_energy_eV_per_atom": -1.43, "energy_above_hull_meV_per_atom": 42, "cohesive_energy_eV_per_atom": 2.95, "band_gap_eV": 3.48, "gap_is_direct": false, "least_direct_gap_eV": 3.53, "density_g_per_cm3": 3.19, "volume_Å3_per_atom": 27.94, "magnetic_order": "none", "dimensions_of_bonding": 3, "is_polar": false, "nearest_neighbours_Å": {"Zn–Cl": 2.21, "Ag–Cl": 2.46, "Rb–Cl": 3.24}, "neighbours": {"Rb": "8 Cl (6 at 3.24 to 3.30 and 2 at 3.72 Å)", "Ag": "4 Cl (2 at 2.46 and 2 at 2.87 Å, the nearest two 168° apart) [AgCl₄, with angles of 92, 96, 101 and 168°]", "Zn": "4 Cl at 2.21 to 2.32 Å [ZnCl₄ tetrahedron, angles 100 to 116°]", "Cl1": "1 Zn at 2.24 Å, 1 Ag at 2.46 Å (Zn–Cl–Ag 117°) and 1 Rb at 3.24 Å", "Cl2": "1 Zn at 2.21 Å and 3 Rb (1 at 3.28, 1 at 3.30 and 1 at 3.72 Å)", "Cl3": "2 Zn at 2.31 and 2.32 Å (111° apart) and 1 Ag at 2.87 Å"}, "shortest_distances_of_other_pairs_Å": {"Zn–Zn": 3.81}, "lowest_mixture_of_other_formulas": [{"formula": "ZnCl2", "space_group": "P4_2/nmc", "share_of_atoms": 0.45, "formation_energy_eV_per_atom": -1.424, "structure_is_from": "the Materials Project"}, {"formula": "Rb2ZnCl4", "space_group": "Pnma", "share_of_atoms": 0.35, "formation_energy_eV_per_atom": -1.991, "structure_is_from": "the Materials Project"}, {"formula": "AgCl", "space_group": "Fm-3m", "share_of_atoms": 0.2, "formation_energy_eV_per_atom": -0.673, "structure_is_from": "the Materials Project"}], "energy_above_that_mixture_meV_per_atom": 42}, "notes_on_the_results": {"notes": ["Through its 4 Cl, Ag shares corners with 6 Zn. Through its 4 Cl, Zn shares corners with 3 Ag and 2 Zn (Zn–Cl–Zn 111°). That count leaves out Rb.", "No moments survive from a start with parallel spins.", "The band gap is indirect, from the zone-boundary point k = (0, 1, 0) to Γ. The least direct gap lies at Γ. Here k is in the reciprocal axes of the conventional cell."], "on_the_method": {"known_error": "On compounds with a large volume per atom in our tests, it missed measured formation enthalpies by 0.06 eV per atom and volumes by 1.7% on average. Its competing phases and elements may have used any of our builds. Put on one zero, their energies agreed within 0.13 meV per atom in nine of ten, but about one magnetic run in fifty ended in another state."}}, "run_times": {"relaxation_and_ground_state": ["The learned potential PET-MAD, first guess at the structure, which DFT may not use (20 atoms): 13 s on 4 vCPUs (AMD EPYC).", "r²SCAN+rVV10 single point, 2 runs (20 atoms): 14 s (72 k-points) and 15 s (16 k-points, spin-polarised) on 16 vCPUs (Intel Xeon).", "r²SCAN+rVV10 relaxation (20 atoms, 16 k-points, 7 steps): 15 s on 16 vCPUs (Intel Xeon).", "r²SCAN+rVV10 single point with band energies, 2 runs (20 atoms, 24 k-points): 8 s (bands at 11 k-points) and 21 s (bands at 67 k-points) on 16 vCPUs (Intel Xeon).", "Together these used 20 vCPU-minutes."]}}